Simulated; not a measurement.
{"formula": "TiC", "space_group": "Fm-3m", "property": "dilute substitutional solute", "of": {"solute": "Mo"}, "method": {"name": "r²SCAN supercell, relaxed in a fixed cell and corrected for its strain", "program": "dft", "known_error": "In pure non-magnetic metals, plain r²SCAN missed 22 measured heats of solution by 0.13 eV on average and up to 0.5, 32 changes of volume by 0.6 Å³ and up to 3.8, with transition metals' the worst, and 18 bindings with a vacancy by 0.07 eV and up to 0.2, and all three heats at saturation were 0.3 to 0.7 eV too high; no compound was checked."}, "notes": ["One atom of Mo took the place of one of Ti or C in a supercell of 72 atoms that repeats every 9.7 Å, and the atoms were relaxed in the fixed cell. Each of two unlike sites was calculated.", "No site between the atoms was calculated. Each relaxation kept its starting symmetry, so a lower form with less would have been missed. Zero-point motion and the entropy of vibrations are left out."], "structure": {"cell": {"a": 4.328}, "sites": [["Ti", "4a", 0, 0, 0], ["C", "4b", 0.5, 0.5, 0.5]], "relaxed_in": "r²SCAN", "starting_structure": "a measured one from the Crystallography Open Database"}, "values": {"replaces": "Ti", "heat_of_solution_from_its_element_eV": -0.65, "chemical_potential_of_the_replaced_atom_for_that_heat_from_its_element_eV": -1.96, "heat_of_solution_at_saturation_eV": 0.0, "change_of_volume_Å3_per_solute_atom": -0.3, "strongest_binding_with_a_neighbouring_vacancy_that_is_not_rare_at_that_chemical_potential_eV": 0.15, "that_vacancy_is_of": "C"}, "ground_state": {"method": "r²SCAN", "program": "dft", "energy_above_hull_meV_per_atom": 0, "magnetic_order": "none"}, "notes_on_the_results": {"notes": ["Its heat of solution on Ti is −0.65 eV, counted from bcc Mo (space group Im-3m), so dissolving it gives off heat. That is for the growth of the host that favours the solute most, with a chemical potential, counted from the element at 0 K, of −1.96 eV for Ti, in equilibrium with elemental C. It would be 8.22 eV on C, in the growth that favours each. So those differences aren't site preferences. In a growth in which the host is poorest in Ti, the Mo prefers the site of Ti to that of C by 9.81 eV. In a growth in which the host is poorest in C, the Mo prefers the site of Ti to that of C by 7.94 eV. At saturation the heat on Ti is 0.00 eV, with chemical potentials, counted from the elements at 0 K, of −0.65 eV for Mo and −1.96 eV for Ti, in equilibrium with solid Ti₂MoC₃ from our own calculations. That heat depends on how stable solid Ti₂MoC₃ really is, for which only a predicted structure was used. With little or no cost even then, it may dissolve far beyond the dilute limit, or form a compound that isn't listed.", "Relaxing moves the nearest atoms: 6 C by 0.01 Å inwards on average. By the cell's stress and the host's bulk modulus, each atom of Mo would shrink the crystal by 0.3 Å³, or 3% of a mean atom's volume. The Mo has next to no moment.", "Its binding energy with a vacancy of C at 2.16 Å is 0.15 eV, so they attract. There the Mo, which is on Ti, moves 0.16 Å away from the empty site. With other neighbours it is 0.49 eV for Ti at 3.06 Å. Each is counted from the solute and the vacancy in cells of their own, with every cell corrected for its strain. A lone vacancy takes 0.71 eV on C and 7.42 eV on Ti, in the growth for which the heat of solution is given. A kind that takes over 0.3 eV more than the cheapest is rare, and its binding doesn't count."]}, "run_times": {"this_property": ["Choice of a supercell: 4 s on 16 vCPUs (Intel Xeon).", "r²SCAN single point, 3 runs (2 atoms, 7,776 k-points): 40 to 48 s each on 4 vCPUs, summing to 2.3 min.", "r²SCAN single point, 14 runs: from 25 s (71 atoms, 3×3×3 k-mesh, spin-polarised) to 5.0 min (71 atoms, 6×6×6 k-mesh) on 16 vCPUs (AMD EPYC), summing to 23 min.", "r²SCAN relaxation in a fixed cell, 12 runs (3×3×3 k-mesh): from 13 s (72 atoms, 3 steps) to 90 s (71 atoms, 6 steps) on 16 vCPUs (AMD EPYC), summing to 7.8 min.", "Together these used 8.4 vCPU-hours.", "Its runs, timed or not, include those on the perfect crystal, but not any shared ones behind its elements' energies and its competing phases."]}}